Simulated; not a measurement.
{"formula": "CuGaSe2", "space_group": "I-42d", "property": "Pockels effect", "method": {"name": "r²SCAN perturbation theory for χ⁽²⁾, the Raman tensors, the Born charges and the vibrations at Γ, in a clamped cell at 0 K and at low optical frequency", "program": "The DFT code, with our own scripts for combining those by Veithen, Gonze and Ghosez's formula", "known_error": "The error of these figures isn't known, since our tests against measurement counted no such run."}, "notes": ["The remaining notes are on the crystal's structure and ground state.", "r²SCAN puts Cu's and Ag's filled d levels too high, so such a compound's gap is typically 0.6 to 1.1 eV too narrow, and can close."], "caution": "Some of these results are doubtful; see the notes after them.", "values": {"largest_r_pm_per_V": null, "largest_n3r_pm_per_V": null, "largest_n3r_over_the_permittivity_along_the_field_pm_per_V": null}, "structure": {"cell": {"a": 5.608, "c": 11.097}, "sites": [["Cu", "4a", 0, 0, 0], ["Ga", "4b", 0, 0, 0.5], ["Se", "8d", 0.2464, 0.25, 0.125]], "relaxed_in": "r²SCAN", "starting_structure": "a measured one from the Crystallography Open Database"}, "ground_state": {"method": "r²SCAN", "program": "dft", "energy_above_hull_meV_per_atom": 0, "magnetic_order": "none"}, "notes_on_the_results": {"notes": ["This run failed a check, so its figures are only in these notes, as calculated, and aren't given as values. In r²SCAN the least direct gap is only 0.57 eV, which is too small for us to rely on a response of third order. The program's own bound on the numerical error of its third-order response, in r²SCAN, stayed over a quarter of the largest entry on the meshes that were tried. The response to a field didn't converge with the k-points. The DFT code puts the error of ε∞ at 0.76.", "The electrons' response keeps r²SCAN's own gap, which is about 0.6 eV on its k-mesh, though a mesh can miss the band edges. The cell is clamped, as above its acoustic resonances, so the part that a piezoelectric strain adds is left out.", "r in pm/V, with its electrons' and its ions' parts in brackets, and x, y and z along a, b and c: r₄₁ = −3.81 (−3.29, −0.53), r₆₃ = −3.57 (−3.30, −0.28), and symmetry gives the rest.", "The largest coefficient for any polarisation of the light and direction of the field is 4.32 pm/V, for light polarised at θ = 53° from z and φ = 45° from x, and a field at θ = 58° from z and φ = 45° from x. The clamped permittivity along that field is 11.9.", "Of that coefficient, taken as positive, the electrons give +3.79 pm/V and the ions +0.52. The ions' largest parts come from the vibrations at 191 cm⁻¹ (+0.44 pm/V, with its kinetic energy 61% on Se and 37% on Cu), 189 cm⁻¹ (+0.42 pm/V, with 56% on Se and 37% on Cu) and 240 cm⁻¹ (−0.28 pm/V, with 61% on Se and 39% on Ga).", "The electrons' refractive index n at low frequency is 3.091 for light polarised across c and 3.096 along it. A field E changes the refractive index n by −n³rE/2.", "The product n³r reaches 128 pm/V, for about the same light and field as r.", "The ratio of n³r to the clamped permittivity along the field reaches 10.7 pm/V, for about the same light and field as r.", "The k-points, the basis and the real-space grids leave an error of up to about 189% of the largest entry of χ⁽²⁾ or of the Raman tensors. That is the program's own bound, whose part from the k-points was 2 to 25 times the true error in our tests. Where copper's 3d shell is filled, it lies too high in r²SCAN, which tends to make the gap far too narrow, so the electrons' response may be several times too large."]}, "run_times": {"this_property": ["r²SCAN DFPT Raman tensors and χ⁽²⁾ with their ground state, 2 runs (8 atoms): 11 min (4×4×4 k-mesh, 6×6×6 k-mesh for the field's response in a reduced basis) and 57 min (6×6×6 k-mesh, 1,200-point k-mesh for the field's response in a reduced basis) on 16 vCPUs.", "r²SCAN DFPT Raman tensors and χ⁽²⁾ with their ground state (8 atoms, 8×8×8 k-mesh, 2,016-point k-mesh for the field's response in a reduced basis): 78 min on 32 vCPUs (Intel Xeon).", "r²SCAN DFPT Γ-point phonons, permittivity and Born charges with their ground state (8 atoms, 245 k-points, 672-point k-mesh for the field's response in a reduced basis): 9.4 min on 16 vCPUs (AMD EPYC).", "r²SCAN DFPT permittivity and Born charges with their ground state (8 atoms, 864 k-points, 1,728-point k-mesh for the field's response in a reduced basis): 8.6 min on 16 vCPUs (AMD EPYC).", "Together these used 64 vCPU-hours."]}}